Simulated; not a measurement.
{"formula": "Tl5I5Br", "space_group": "C2/m", "property": "orbital make-up of the electronic states", "method": {"name": "r²SCAN+rVV10, with Löwdin's projections of the states", "program": "our DFT code", "known_error": "In our tests on 61 crystals, our DFT code and VASP agreed within 0.05 eV on a centre and 1 point on a share nine times in ten, but another choice of orbitals often changes a share by 10 to 60% of itself, and typically moves a centre by 0.1 eV, or by 0.3 for an early metal's d and 0.7 for a metal's p."}, "notes": ["Our DFT code projects the states on free atoms' orbitals, made orthogonal by Löwdin's method, and our own script averages over energy, so counts and shares are approximate.", "A shell's centre is the mean energy of the middle 80% of its filled states, over all its element's atoms, and its marks are the means around their 10% and 90% points. Its count includes its share of the bonds, so a formally empty shell has one too.", "Energies are from the Fermi level, and states are counted down to −17 eV. A shell may have gaps between its marks, so its centre is a mean and needn't be a level. Weight in a distant band can pull a mark far out, and the centre too.", "Densities of states are of both spins, and are converged to about 5%, except beside narrow peaks and in dips. Those at the Fermi level are averaged over about 0.1 eV, so beside a steep edge they take in its tail.", "The rest of the states lies in shells that aren't named, such as most elements' outer s, or in no orbital, as between the atoms.", "These states are calculated without spin–orbit coupling, which would split Br 4p, I 5p and Tl 6p."], "structure": {"cell": {"a": 15.115, "b": 6.637, "c": 9.468, "beta": 108.22}, "sites": [["Tl", "2a", 0, 0, 0], ["Tl", "4i", 0.3423, 0, 0.671], ["Tl", "4i", 0.34, 0, 0.1712], ["I", "2d", 0, 0.5, 0.5], ["I", "4i", 0.1686, 0, 0.83], ["I", "4i", 0.17, 0, 0.3389], ["Br", "2b", 0, 0.5, 0]], "relaxed_in": "r²SCAN+rVV10", "starting_structure": "a calculated one from the Alexandria database"}, "values": {"filled_shells": {"Tl 6s": {"electrons_per_atom": 1.9, "centre_eV": -4.2, "lower_mark_eV": -5.4, "upper_mark_eV": -0.5}, "Tl 6p": {"electrons_per_atom": 1.0, "centre_eV": null, "lower_mark_eV": null, "upper_mark_eV": -1.2}, "I 5p": {"electrons_per_atom": 5.2, "centre_eV": -1.65, "lower_mark_eV": -3.7, "upper_mark_eV": -0.6}, "Br 4p": {"electrons_per_atom": 5.3, "centre_eV": -2.29, "lower_mark_eV": -4.1, "upper_mark_eV": -1.2}}, "states_at_the_fermi_level_per_eV_per_atom": 0.37, "mean_states_per_eV_per_atom_in_ranges_from_the_fermi_level": {"−1.5 to 0 eV": 0.93, "−0.3 to 0 eV": 0.57, "0 to 0.3 eV": 0.29, "0 to 1.5 eV": 0.061}, "shares_at_the_fermi_level_percent": {"I 5p": 58, "Tl 6s": 31, "Tl 6p": 5, "Br 4p": 4, "the rest": 1}, "states_at_the_fermi_level_per_eV_per_atom_of_its_element": {"Tl 6s": 0.25, "Tl 6p": 0.039, "I 5p": 0.47, "Br 4p": 0.18}}, "ground_state": {"method": "r²SCAN+rVV10", "program": "our DFT code", "energy_above_hull_meV_per_atom": 67, "magnetic_order": "none"}, "notes_on_the_results": {"notes": ["Part of Tl 6p lies far down, among the s bands, which pull its lower mark down to −12.2 eV, and can pull its centre too, which comes out at −3.81 eV, so neither is given as a value.", "Within 1.5 eV of the Fermi level the density of states, per eV and atom and averaged over about 0.1 eV, is highest (1.49) at −1.35 eV. It stays above half of that from −2.78 to −0.93 eV, which reaches beyond those 1.5 eV. Within 1.5 eV of the Fermi level it is lowest (0.000) at +1.45 eV.", "The remaining notes are on the crystal's structure and ground state.", "The ground state's Fermi level lies about 0.5 eV below a gap of about 2.0 eV, with 1 hole between them for every 11 atoms."]}, "run_times": {"this_property": ["Our DFT code, r²SCAN+rVV10 single point with density of states (11 atoms, 144 k-points, 968-point k-mesh for the density of states): 1.8 min on 16 vCPUs (Intel Xeon)."]}}